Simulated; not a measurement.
{"formula": "NaAg2US4", "space_group": "I-4m2", "property": "relaxed structure and formation energy", "method": {"name": "r²SCAN", "program": "dft", "known_error": "On compounds of Pa to Cm in our tests, with or without rVV10, it missed over 50 measured formation enthalpies by 0.07 to 0.08 eV per atom and 147 volumes by 2.2% on average. Its competing phases and elements may have used any of our builds. Put on one zero, their energies agreed within 0.13 meV per atom in nine of ten, but about one magnetic run in fifty ended in another state."}, "notes": ["A learned potential took the relaxation's first steps, and DFT finished it. No distortion of lower symmetry was looked for, except any that an order of spins or orbitals brings, so the crystal may be unstable against one.", "The values with spin–orbit coupling rest on a further run, with no atom moved and the spins started along c. All the others leave it out. With Pa to Cm we haven't tested the coupling's effect on the formation energy against measurement, and it can differ much between functionals and between programs.", "The hull is built from a list of measured and predicted phases of these elements, in the same method. Most of those were relaxed by a learned potential and then loosely by DFT, which in a few left the potential's cell as it was.", "In our tests the cohesive energies of 22 transition metals missed by 0.4 eV per atom on average, and a compound carries its elements' errors in proportion.", "In our tests the cohesive energies of Th to Cm missed by up to 1 eV per atom.", "A label such as Ag1 counts that element's sites, in the structure's order.", "The formation energy is relative to bcc Na, fcc Ag, α-U and orthorhombic S₈.", "Our list of phases has no other structure of this formula, so none was compared.", "A partly filled 5f shell has several states in r²SCAN, and a calculation can end in one that is up to 0.1 eV per atom above the lowest, with another gap and another ranking of the magnetic orders.", "The moments on uranium are the spins alone, without the orbital moment, which opposes the spin and is usually as large or larger. The real moments on uranium, and their order, may be quite different, or they may vanish.", "Uranium has no stable isotope, so this crystal is radioactive.", "r²SCAN can give a metal moments that are too large, or that the real one lacks, and can choose the wrong order."], "caution": "Some of these results are doubtful; see the notes after them.", "values": {"formation_energy_eV_per_atom": -1.021, "energy_above_hull_meV_per_atom": 26, "cohesive_energy_eV_per_atom": 4.03, "band_gap_eV": 0.0, "states_at_fermi_level_per_eV_per_atom": 0.08, "unenhanced_sommerfeld_coefficient_mJ_per_K2_per_mol_of_atoms": 0.18, "density_g_per_cm3": 6.08, "volume_Å3_per_atom": 20.66, "magnetic_order": "antiferromagnetic", "kind_of_order_is_decided_in_this_method": false, "net_moment_μB_per_formula_unit": 0.0, "formation_energy_with_spin_orbit_eV_per_atom": -1.026, "band_gap_with_spin_orbit_eV": 0.0, "states_at_fermi_level_with_spin_orbit_per_eV_per_atom": 0.13, "dimensions_of_bonding": 3, "is_polar": false, "nearest_neighbours_Å": {"U–S": 2.55, "Ag–S": 2.71, "Na–S": 2.72}, "neighbours": {"Na": "6 S (4 at 2.72 and 2 at 2.79 Å) [NaS₆ octahedron, angles 84 to 96°]", "Ag1": "6 S (4 at 2.72 and 2 at 2.85 Å) [AgS₆ octahedron, angles 84 to 96°]", "Ag2": "6 S (4 at 2.71 and 2 at 3.08 Å) [AgS₆ octahedron, uneven bonds]", "U": "6 S (2 at 2.55 and 4 at 2.71 Å) [US₆ octahedron]", "S1": "3 Ag (2 at 2.71 and 1 at 2.85 Å), 2 U at 2.71 Å and 1 Na at 2.79 Å", "S2": "1 U at 2.55 Å, 2 Na at 2.72 Å and 3 Ag (2 at 2.72 and 1 at 3.08 Å)"}, "shortest_distances_of_other_pairs_Å": {"Na–Ag": 3.83, "Ag–U": 3.83, "Na–U": 3.91, "Ag–Ag": 3.91}, "lowest_mixture_of_other_formulas": [{"formula": "Ag3US4", "space_group": "P2/c", "share_of_atoms": 0.667, "formation_energy_eV_per_atom": -0.772, "structure_is_by_analogy": true}, {"formula": "Na3US4", "space_group": "P2/c", "share_of_atoms": 0.333, "formation_energy_eV_per_atom": -1.597, "structure_is_from": "Alexandria"}], "energy_above_that_mixture_meV_per_atom": 26}, "structure": {"cell": {"a": 5.416, "c": 11.267}, "sites": [["Na", "2a", 0, 0, 0], ["Ag", "2b", 0, 0, 0.5], ["Ag", "2c", 0, 0.5, 0.25], ["U", "2d", 0, 0.5, 0.75], ["S", "4e", 0, 0, 0.2472], ["S", "4f", 0, 0.5, 0.5235]], "relaxed_in": "r²SCAN", "before_relaxation": {"source": "a calculated one from the Alexandria database", "space_group": "I-4m2", "cell": {"a": 5.413, "c": 11.484}, "sites": [["Na", "2a", 0, 0, 0], ["Ag", "2b", 0, 0, 0.5], ["Ag", "2c", 0, 0.5, 0.25], ["U", "2d", 0, 0.5, 0.75], ["S", "4e", 0, 0, 0.2465], ["S", "4f", 0, 0.5, 0.5279]]}}, "notes_on_the_results": {"notes": ["The states at the Fermi level are averaged over about 0.1 eV. Its bands overlap so little that this average may be what gives it most of them, so they and the Sommerfeld coefficient are only rough.", "Through its 6 S, Na shares edges with 8 Ag and 4 U, and corners with 4 Na (Na–S–Na 169°) and 2 Ag. Through its 6 S, Ag1 shares edges with 4 Na, 4 Ag and 4 U, and corners with 2 Na and 4 Ag (Ag–S–Ag 169°). Through its 6 S, Ag2 shares edges with 4 Na, 4 Ag and 4 U, and corners with 4 Ag (Ag–S–Ag 179°) and 2 U. Through its 6 S, U shares edges with 4 Na and 8 Ag, and corners with 2 Ag and 4 U (U–S–U 179°).", "The magnetic order is undecided, since the lowest states are too close to rank with confidence.", "It has no gap, as the valence and conduction bands overlap, by at least 0.05 eV. r²SCAN puts the filled 5f levels of uranium too high and the empty ones too low, which can close a gap.", "With spin–orbit coupling it has no gap, as the valence and conduction bands overlap by at least 0.09 eV. Without it there is none, as they overlap by at least 0.05 eV. The two overlaps come from different k-points, so a change in them needn't all be the coupling's.", "Its bands, in r²SCAN, touch or overlap only slightly, and that functional can close a real gap."]}, "run_times": {"relaxation_and_ground_state": ["The learned potential PET-OMat, first guess at the structure, which DFT may not use (8 atoms): 10 s on 4 vCPUs (AMD EPYC).", "r²SCAN single point, 3 runs (8 atoms, spin-polarised): from 35 s (75 k-points) to 88 s (600 k-points) on 4 vCPUs (Intel Xeon), summing to 3.3 min.", "r²SCAN relaxation (8 atoms, 245 k-points, spin-polarised, 7 steps): 66 s on 16 vCPUs (Intel Xeon).", "r²SCAN single point, 2 runs (light settings): 16 s (8 atoms, 256 k-points) and 46 s (16 atoms, 128 k-points, spin-polarised) on 4 vCPUs (Intel Xeon).", "r²SCAN single point, 3 runs (16 atoms, spin-polarised): from 17 s (128 k-points, light settings) to 47 s (300 k-points) on 16 vCPUs (Intel Xeon), summing to 90 s.", "r²SCAN single point with band energies, 3 runs (16 atoms, 300 k-points, spin-polarised): from 32 s (bands at 14 k-points) to 76 s (bands at 229 k-points) on 16 vCPUs, summing to 2.5 min.", "r²SCAN single point with density of states (16 atoms, 64 k-points, 512-point k-mesh for the density of states, spin-polarised): 51 s on 16 vCPUs (Intel Xeon).", "r²SCAN+SOC single point with density of states (16 atoms, 64 k-points, 512-point k-mesh for the density of states): 43 s on 16 vCPUs (AMD EPYC).", "r²SCAN+SOC single point with band energies (16 atoms, 64 k-points, bands at 11 k-points): 38 s on 16 vCPUs (Intel Xeon).", "Together these used 2.2 vCPU-hours."]}}